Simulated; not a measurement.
{"formula": "NiSb", "space_group": "P6_3/mmc", "property": "surface energy and work function", "of": {"face": "(0 0 0 1)", "termination": "half a plane of Sb, with Ni at 1.28 Å beneath it as cut"}, "method": {"name": "r²SCAN on a slab", "program": "dft", "known_error": "In our r²SCAN tests, work functions were 0.2 eV too low on average and up to 0.7 (37 faces of 16 crystals), and five elements' mean surface energies within 21% of measurement; compounds' are untested."}, "notes": ["The slab has no spin, so any moment that Ni would take up at the face is left out.", "The surface stress is rough: in our test on one face of a metal, it went from 0.8 to 1.9 N/m with the mesh and the thickness.", "The cut leaves half of one plane on each side, and a face that ends in a whole plane can have very different values.", "The cut breaks 22.4 Ni–Sb (2.61 Å) and 7.5 Ni–Ni (2.56 Å) bonds per nm², for the two new faces together.", "The slab is bare and stoichiometric. A learned potential (PET-OMat) chose its cut and starting positions, from which r²SCAN relaxed it. A reconstruction may have been missed, and no other thickness was tried.", "The values leave out spin–orbit coupling."], "structure": {"cell": {"a": 3.931, "c": 5.12}, "sites": [["Ni", "2a", 0, 0, 0], ["Sb", "2c", "1/3", "2/3", 0.25]], "relaxed_in": "r²SCAN", "starting_structure": "a measured one from the Crystallography Open Database", "slab": {"atoms": 24, "thickness_A": 15.4, "surface_cell": {"a": 3.93, "b": 6.81, "gamma": 90.0}}}, "values": {"surface_energy_J_per_m2": 1.28, "work_function_eV": 4.87, "tensile_surface_stress_averaged_over_directions_N_per_m": 1.5, "outer_atoms_move_out_from_slab_middle_A": {"Sb": -0.03}}, "ground_state": {"method": "r²SCAN", "program": "dft", "energy_above_hull_meV_per_atom": 0, "magnetic_order": "none"}, "notes_on_the_results": {"notes": ["Another cut of this face gives 1.3 J/m², as the mean of its two sides."]}, "run_times": {"this_property": ["The learned potential PET-OMat, first guess at the structure, which DFT may not use (4 atoms): 8 s on 4 vCPUs (AMD EPYC).", "The learned potential PET-OMat, screening and relaxations of candidate slabs, 4 runs (at most 112 atoms): from 24 s (1 face) to 2.2 min (13 faces) on 16 vCPUs (AMD EPYC), summing to 3.9 min.", "r²SCAN relaxation in a fixed cell, 5 runs (cell with vacuum): from 15 s (12 atoms, 100 k-points, 3 steps) to 1.9 min (48 atoms, 30 k-points, 4 steps) on 16 vCPUs (AMD EPYC), summing to 5.6 min.", "r²SCAN single point, 6 runs: from 17 s (8 atoms, 1,456 k-points) to 2.2 min (24 atoms, 196 k-points, cell with vacuum) on 16 vCPUs (AMD EPYC), summing to 6.8 min.", "r²SCAN single point, 4 runs: from 11 s (4 atoms, 2,548 k-points) to 1.7 min (4 atoms, 4,508 k-points) on 4 vCPUs (AMD EPYC), summing to 3.1 min.", "Together these used 4.5 vCPU-hours.", "These runs were for 5 cuts of its faces together."]}}